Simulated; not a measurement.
{"formula": "Cd4ZnO5", "space_group": "R3m", "property": "Seebeck coefficient against doping and temperature", "of": {"carriers": "holes"}, "method": {"name": "Boltzmann equation at a constant relaxation time, on r²SCAN's bands with spin–orbit coupling", "program": "The DFT code and BoltzTraP2 26.3.1", "known_error": "In our tests on six undoped semimetals at 300 K, it had the wrong sign in four, and missed the measured coefficients by 9 to 177 μV/K. In later tests with the DFT code on ScAs and WSi₂, whose bands overlap by over 1 eV, it had the right signs, and missed their small coefficients by up to 7 μV/K. In our tests on 18 doped crystals with gaps under 1 eV in r²SCAN, it missed 76 measured coefficients by 24 μV/K in the median, and nine in ten by under 100. Our checks add no k-points between the lines that a note describes, so a value can occasionally be off by several times what they show, above all where many bands cross near an edge, as in a supercell."}, "notes": ["The undoped values hang on the gap, and the coefficient above all on the assumption that electrons and holes have the same relaxation time.", "Each mass is that of one parabolic band with as many holes and the same conductivity or Seebeck coefficient. Those are of the holes alone, and count the undoped crystal's own among them.", "The values without an axis are for grains of all orientations side by side.", "While one sign of carrier conducts, the coefficient depends on how the relaxation time changes with energy, and not on its length. The second set of values has scattering in proportion to the density of states, which in doped crystals missed measurements by more, nearly always falling short, and sometimes had the wrong sign.", "Doping only moves the Fermi level in the static crystal's bands, which is crude at 10²¹ per cm³. Phonon drag and polarons are left out, and whether the crystal can be so doped or so heated isn't calculated.", "The remaining notes are on the crystal's structure and ground state.", "The gap of an oxide of Zn, Cd, In or tetravalent Sn in r²SCAN is often half the real one."], "caution": "Some of these results are doubtful; see the notes after them.", "values": {"net_doping_per_cm3": [1e+18, 1e+19, 1e+20, 1e+21], "seebeck_coefficient_microvolt_per_K": {"300 K": [-147, 333, 247, 94], "600 K": [-118, -78, 268, 170], "900 K": [-104, -94, 117, 217]}, "seebeck_coefficient_with_scattering_by_density_of_states_microvolt_per_K": {"300 K": [-174, -316, -57, 51], "600 K": [-68, -98, -214, -33], "900 K": [-52, -61, -122, -185]}, "seebeck_coefficient_by_axis_microvolt_per_K": {"a": {"300 K": [-116, 356, 244, 84], "600 K": [-106, -51, 276, 163], "900 K": [-93, -78, 151, 214]}, "c": {"300 K": [-226, null, 288, 163], "600 K": [-145, -144, 220, 211], "900 K": [-128, -127, null, null]}}, "conductivity_over_relaxation_time_1e18_per_ohm_m_s": {"300 K": [0.11, 0.12, 1.0, 9.1], "600 K": [1.1, 0.79, 1.1, 9.1], "900 K": [2.7, 2.4, 1.8, 9.2]}, "conductivity_over_relaxation_time_by_axis_1e18_per_ohm_m_s": {"a": {"300 K": [0.12, 0.16, 1.4, 12], "600 K": [1.1, 0.83, 1.4, 11], "900 K": [2.7, 2.4, 2.0, 11]}, "c": {"300 K": [0.095, 0.037, 0.22, 3.5], "600 K": [1.1, 0.7, 0.47, 4.4], "900 K": [2.7, 2.3, 1.3, null]}}, "undoped_seebeck_coefficient_microvolt_per_K": {"300 K": -173, "600 K": -120, "900 K": -105}, "undoped_seebeck_coefficient_with_scattering_by_density_of_states_microvolt_per_K": {"300 K": -125, "600 K": -65, "900 K": -51}, "undoped_seebeck_coefficient_by_axis_microvolt_per_K": {"a": {"300 K": -163, "600 K": -109, "900 K": -94}, "c": {"300 K": -197, "600 K": -143, "900 K": -127}}, "undoped_conductivity_over_relaxation_time_1e18_per_ohm_m_s": {"300 K": 0.19, "600 K": 1.2, "900 K": 2.7}, "undoped_conductivity_over_relaxation_time_by_axis_1e18_per_ohm_m_s": {"a": {"300 K": 0.2, "600 K": 1.2, "900 K": 2.7}, "c": {"300 K": 0.18, "600 K": 1.1, "900 K": 2.7}}, "undoped_carriers_of_each_sign_per_cm3": {"300 K": 5.4e+17, "600 K": 5.3e+18, "900 K": 1.7e+19}, "fermi_level_below_the_valence_band_top_eV": {"300 K": [-0.12, -0.06, 0.0, 0.11], "600 K": [-0.22, -0.18, -0.07, 0.09], "900 K": [-0.29, -0.27, -0.15, 0.05]}, "conductivity_mass_in_electron_masses": {"300 K": [2.8, 2.8, 2.8, 3.1], "600 K": [3.0, 3.0, 3.0, 3.1], "900 K": [3.1, 3.1, 3.1, 3.1]}, "seebeck_mass_in_electron_masses": {"300 K": [3.1, 3.1, 3.1, 3.4], "600 K": [3.4, 3.4, 3.4, 3.7], "900 K": [3.7, 3.7, 3.7, 3.9]}, "highest_power_factor_over_relaxation_time_1e10_W_per_m_K2_s": {"300 K": 8.0, "600 K": 27, "900 K": 43}, "doping_at_that_power_factor_per_cm3": {"300 K": 1e+21, "600 K": 1e+21, "900 K": 1e+21}, "seebeck_coefficient_at_that_power_factor_microvolt_per_K": {"300 K": 94, "600 K": 170, "900 K": 217}, "with_a_coefficient_of_at_least_100_microvolt_per_K": {"highest_power_factor_over_relaxation_time_1e10_W_per_m_K2_s": {"300 K": 7.8}, "doping_at_that_power_factor_per_cm3": {"300 K": 8e+20}, "seebeck_coefficient_at_that_power_factor_microvolt_per_K": {"300 K": 102}}, "gap_of_these_bands_eV": 0.12}, "structure": {"cell": {"a": 3.489, "c": 43.648}, "sites": [["Cd", "3a", 0, 0, 0], ["Cd", "3a", 0, 0, 0.1951], ["Cd", "3a", 0, 0, 0.4025], ["Cd", "3a", 0, 0, 0.5975], ["Zn", "3a", 0, 0, 0.7985], ["O", "3a", 0, 0, 0.0499], ["O", "3a", 0, 0, 0.245], ["O", "3a", 0, 0, 0.4529], ["O", "3a", 0, 0, 0.6475], ["O", "3a", 0, 0, 0.8428]], "relaxed_in": "r²SCAN", "starting_structure": "a calculated one from the Alexandria database"}, "ground_state": {"method": "r²SCAN", "program": "dft", "energy_above_hull_meV_per_atom": 110, "magnetic_order": "none"}, "notes_on_the_results": {"notes": ["The undoped crystal's own electrons and holes change the coefficient by 10 μV/K or more up to 10¹⁹ per cm³ at 300 K, up to 10²⁰ at 600 K and up to 10²⁰ at 900 K, and the second set's often at heavier doping and lower temperature too. Those values, of which some even have their sign reversed, hang on the gap, and on giving electrons and holes the same relaxation time. r²SCAN usually makes a gap too narrow. HSE06 gives these bands a gap of 1.08 eV.", "The bands have a gap of 0.12 eV, against a gap of 0.13 eV without spin–orbit coupling. A narrow gap or an overlap can change much with the method, and these results with it.", "The sums count the calculated bands' states within 1.2 eV of the band edges, with BoltzTraP2's limit on the Fermi function's argument (fd._FD_XMAX) set to 60. For the second set, our script finds the mean squared velocity at each energy in bins of 0.005 meV, on up to eight randomly shifted k-meshes.", "BoltzTraP2 interpolated the bands from 364 k-points that symmetry leaves distinct, and misses further points near the edges by about 1 meV. The crystal's lattice planes lie up to 14.5 Å apart, so each k-point near a band edge was put on a line of 16 across the zone, at right angles to those planes. As a check, the sums were repeated with lines of half as many, and with a Fourier series that is smoother from one line to the next, and on a coarser mesh of the interpolated bands, each time with other random shifts. That changes the given tables of Seebeck coefficients and conductivities by 5% or less, with a coefficient's size taken as at least 86 μV/K and at most 500. Any that it changes by over 5%, or doesn't give, is null, as is an axis's coefficient wherever its conductivity is. So is any mass or power factor that rests on one, or itself changes by over 10%, or whose best doping isn't settled.", "The highest power factor is sought among the dopings of 10¹⁷ to 10²¹ per cm³ that give the coefficient the carriers' own sign, and leave the Fermi level within 0.5 eV of the gap. At 300, 600 and 900 K it is still rising at one of those limits. At 300 K its coefficient is under 100 μV/K in size, so the carriers' own conduction of heat would leave a poor thermoelectric."]}, "run_times": {"this_property": ["r²SCAN+SOC single point with band energies, 4 runs (10 atoms, 169 k-points): from 11 s (bands at 3 k-points) to 14 s (bands at 42 k-points) on 16 vCPUs (AMD EPYC), summing to 52 s.", "r²SCAN+SOC single point with band energies, 2 runs (10 atoms, 169 k-points): 2.5 min (bands at 148 k-points) and 3.3 min (bands at 147 k-points) on 4 vCPUs (Intel Xeon).", "BoltzTraP2, band interpolation and Boltzmann transport, 4 runs (10 atoms, 28 bands): from 61 s to 3.0 min (both of those: 364 irreducible k-points) on 4 vCPUs (AMD EPYC), summing to 6.5 min.", "Together these used 63 vCPU-minutes."]}}